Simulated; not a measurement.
{"formula": "Sr2MgAs2", "space_group": "Cmc2_1", "property": "point defect", "of": {"defect": "Al on Mg's site"}, "method": {"name": "HSE06 supercell at one k-point, with the atoms held where r²SCAN+rVV10 left them after a search in PBEsol, and corrected for its size", "program": "VASP 6.6.1, with our DFT code for the band gap and the permittivities, and pydefect 0.10.1 for the correction", "known_error": "Twenty donors' levels were 0.13 eV from measured ones on average, but the eight deeper than 0.1 eV were 0.3 off and the worst 1.2."}, "notes": ["Charges from +1 to −1 were calculated, in a supercell of 50 atoms whose images lie 11.6 Å apart. There, at one mean-value k-point, away from Γ, VASP relaxed twelve defect structures with PBEsol, and then, with r²SCAN+rVV10, the best at each charge that the defect held. A relaxation stops, often at its first step in the second functional, once it is predicted to gain under 4 meV more in the first or 8 meV in the second, and that gain is counted. One that runs out of steps may have up to 50 meV left. The size correction (after Kumagai and Oba) uses a static permittivity of 13.5 to 14.2 by axis.", "Only the nearest neighbours are listed, so longer bonds may be left out.", "A shallow level's depth isn't the hybrid's own, since the model takes its mass and permittivity from the study in r²SCAN.", "The remaining notes are on the crystal's structure and ground state.", "The gap in r²SCAN+rVV10 is typically 20 to 30% too narrow, by our tests."], "structure": {"cell": {"a": 4.438, "b": 16.758, "c": 7.66}, "sites": [["Sr", "4a", 0, 0.0366, 0], ["Sr", "4a", 0, 0.2037, 0.3339], ["Mg", "4a", 0, 0.405, 0.1493], ["As", "4a", 0, 0.1713, 0.7329], ["As", "4a", 0, 0.44, 0.7966]], "relaxed_in": "r²SCAN+rVV10", "starting_structure": "a calculated one, made by putting other elements into a structure from the Materials Project or the Crystallography Open Database and relaxing it with the learned potential PET-OMat"}, "values": {"host_band_gap_eV": 1.85, "stable_charges": [1, 0], "transition_levels": [{"charges": "+1/0", "above_valence_band_eV": 1.82, "below_conduction_band_eV": 0.03, "kind": "shallow donor"}]}, "ground_state": {"method": "r²SCAN+rVV10", "program": "our DFT code", "energy_above_hull_meV_per_atom": 0, "magnetic_order": "none"}, "notes_on_the_results": {"notes": ["VASP then ran HSE06 on three of the defect's structures and on the perfect cell, with the atoms held. Those are the states that were stable in r²SCAN or might become so, and the hybrid hasn't tested any other charge. The valence-band top is the perfect cell's highest level, moved by r²SCAN's step from its k-point to the true top, and the gap of 1.8 eV is HSE06's by our DFT code.", "As the Fermi level rises through the gap, the defect's charge goes from +1 to 0. (+1/0) is shallow: no deeper state of its electron was found, and a hydrogen-like model with a calculated band mass of 0.37 free-electron masses binds it by roughly 0.026 eV. No negative state was found to be stable in the gap (though the crossing (+1/−1) lies only 0.14 eV inside the conduction band).", "Counting from the valence-band top, the study from r²SCAN+rVV10's energies, in the same gap, has (+1/0) shallow, about 0.026 eV from the conduction-band bottom by a hydrogen-like model.", "At a charge of +1, it has 4 As at 2.51 to 2.67 Å, where Mg had 4 As at 2.64 to 2.83 Å."]}, "run_times": {"this_property": ["Our DFT code, r²SCAN single point, 2 runs (10 atoms): 8 s (45 k-points) and 20 s (160 k-points) on 4 vCPUs (AMD EPYC).", "Our DFT code, r²SCAN single point with band energies, 3 runs (10 atoms): from 11 s (45 k-points, bands at 9 k-points) to 27 s (45 k-points, bands at 62 k-points) on 4 vCPUs (AMD EPYC), summing to 53 s.", "Our DFT code, HSE06 single point with band energies (10 atoms, 45 k-points, bands at 3 k-points): 84 s on 16 vCPUs (AMD EPYC).", "Our DFT code, r²SCAN DFPT Γ-point phonons, permittivity and Born charges with their ground state (10 atoms, 48 k-points, 324-point k-mesh for the density and further k-points of its own for the field's response): 1.7 min on 16 vCPUs (AMD EPYC).", "pydefect, finite-size charge corrections, 14 runs: 2 to 3 s each on 4 vCPUs (AMD EPYC), summing to 30 s.", "Its runs, timed or not, include those on the perfect crystal, and the semilocal search for the defect's structures."]}}